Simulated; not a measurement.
{"formula": "NaBaCrF6", "space_group": "P312", "property": "Bader charges", "method": {"name": "r²SCAN+U (U = 1 eV on Cr), with Bader's analysis of the density", "program": "our DFT code", "known_error": "In our tests on over 100 crystals, our DFT code's and VASP's mean charges of an element differed by 0.01 e in the median, and by about 0.3 e at most, in perchlorates, where our DFT code's match a calculation with all the electrons."}, "notes": ["A Bader charge is not an oxidation state: in a salt it's usually smaller, and in an alloy it also counts how the atoms share the space.", "Our own script averages the atoms' charges, and gives any maximum of the density on a bond between two like atoms of a non-metal or metalloid to those atoms.", "The remaining notes are on the crystal's structure and ground state.", "In our tests on five chlorides and bromides, the gap in r²SCAN with a U was up to 1.5 eV too narrow. We have tested no fluoride, whose gap may be several eV too narrow.", "r²SCAN+U can choose the wrong magnetic order, or give one to a crystal that really has none."], "caution": "The crystal's structure or ground state is in some doubt; see the notes after the results.", "structure": {"cell": {"a": 5.566, "c": 5.411}, "sites": [["Na", "1a", 0, 0, 0], ["Ba", "1d", "1/3", "2/3", 0.5], ["Cr", "1e", "2/3", "1/3", 0], ["F", "6l", 0.3785, 0.0568, 0.7968]], "relaxed_in": "r²SCAN+U (U = 1 eV on Cr)", "starting_structure": "a calculated one from the Alexandria database"}, "values": {"mean_charges_e": {"Na": 0.9, "Ba": 1.77, "Cr": 2.06, "F": -0.79}, "mean_basin_volumes_Å3": {"Na": 7.8, "Ba": 26.5, "Cr": 7.5, "F": 16.7}}, "ground_state": {"method": "r²SCAN+U", "program": "our DFT code", "energy_above_hull_meV_per_atom": 29, "magnetic_order": "ferromagnetic", "kind_of_order_is_decided_in_this_method": false}, "notes_on_the_results": {"notes": ["The basins leave out 2% of the cell, where the density is under 0.001 electrons per bohr³.", "The remaining notes are on the crystal's structure and ground state.", "The crystal lies 29 meV per atom above another structure of this formula, one from the Materials Project in space group Pna2_1.", "The magnetic order is undecided, since the lowest states are too close to rank with confidence.", "The gap depends on the order: in r²SCAN+U and on the same k-points, another state, with opposed spins and no net moment, has a gap that is 0.07 eV wider."]}, "run_times": {"this_property": ["Our DFT code, r²SCAN+U single point with Bader charges (9 atoms, 392 k-points, spin-polarised): 70 s on 4 vCPUs (Intel Xeon)."]}}